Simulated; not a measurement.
{"formula": "C10H10Br2Cl4CuN2", "space_group": "C2/c", "property": "band gap", "method": {"name": "HSE06, without phonons or spin–orbit coupling", "program": "dft", "known_error": "In our tests on 44 magnetic insulators of 3d metals, HSE06 missed the measured gap, mostly an edge of absorption, by 0.7 eV on average, and was usually too wide."}, "notes": ["The least direct gap is taken within one spin.", "Excitations within a partly filled d shell can absorb light far below this gap.", "Coordinates of k are in the reciprocal axes of the conventional cell.", "The remaining notes are on the crystal's structure and ground state.", "r²SCAN binds monovalent Cu in halides too weakly against divalent Cu and the metal, by 0.3 to 0.5 eV for each Cu atom in our tests against measurement. So it makes the real CuCl, CuBr and CuI unstable, and halides with less Cu too stable.", "r²SCAN+rVV10 can choose the wrong magnetic order, or give one to a crystal that really has none."], "caution": "The crystal's structure or ground state is in some doubt; see the notes after the results.", "structure": {"cell": {"a": 13.722, "b": 9.601, "c": 12.387, "beta": 93.42}, "sites": [["N", "8f", 0.2187, 0.1137, 0.4175], ["H", "8f", 0.0257, 0.2565, 0.0051], ["H", "8f", 0.0552, 0.3527, 0.3354], ["H", "8f", 0.0559, 0.0679, 0.6041], ["H", "8f", 0.2179, 0.2521, 0.2904], ["H", "8f", 0.2145, 0.4253, 0.6058], ["Cu", "4e", 0, 0.6699, 0.25], ["C", "8f", 0.0437, 0.2152, 0.4722], ["C", "8f", 0.0881, 0.269, 0.383], ["C", "8f", 0.0884, 0.1092, 0.5335], ["C", "8f", 0.1766, 0.2158, 0.3569], ["C", "8f", 0.1773, 0.0594, 0.5035], ["Br", "8f", 0.2467, 0.0811, 0.0788], ["Cl", "8f", 0.0902, 0.4883, 0.6643], ["Cl", "8f", 0.1178, 0.1794, 0.8027]], "relaxed_in": "r²SCAN+rVV10", "starting_structure": "a measured one from the Crystallography Open Database"}, "values": {"band_gap_eV": 2.99, "gap_type": "between opposite spins", "valence_top_at": "zone-boundary point k = (1, 0, 0)", "conduction_bottom_at": "Γ", "least_direct_gap_eV": 3.09, "least_direct_gap_at": "Γ", "sizes_of_the_largest_moments_within_atomic_spheres_μB": {"Cu": 0.67}}, "ground_state": {"method": "r²SCAN+rVV10", "program": "dft", "energy_above_hull_meV_per_atom": 221, "band_gap_eV": 1.24, "magnetic_order": "ferromagnetic", "kind_of_order_is_decided_in_this_method": false}, "notes_on_the_results": {"notes": ["The valence top is in the majority spin, and the conduction bottom in the other.", "The remaining notes are on the crystal's structure and ground state.", "Its cell's c ends 10% shorter than in the measured structure from which it began. The calculation leaves out thermal and zero-point expansion.", "The magnetic order is undecided, since the lowest states are too close to rank with confidence. The spins lie 7.0 Å or more apart and hardly couple, so they would be paramagnetic at all but the lowest temperatures."]}, "run_times": {"this_property": ["HSE06 single point with band energies (58 atoms, 16 k-points, bands at 3 k-points, spin-polarised): 2.5 min on 32 vCPUs (Intel Xeon)."]}}